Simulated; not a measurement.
{"material": "BiITe on ZrSSe", "family": "stacked monolayers of unlike semiconductors", "design": {"first": "ZrSSe", "second": "BiITe"}, "what": "The band offsets of one monolayer on another. The barrier for an electron is the second sheet's conduction edge less the first's, and for a hole the first's valence edge less the second's. Where a sheet's two faces are of different elements, the one named last faces the other sheet. A polar sheet's free structure may be given either way up. No sheet's stability was tested. Structures are Cartesian, in Å.", "method": "The programs are VASP 6.6.1 (our patched build r9) and our DFT code, both without spin polarisation. Each free sheet is relaxed in r²SCAN+rVV10 in VASP, within its structure type, after a rough relaxation in PBEsol. Its band edges against the vacuum are from HSE06 in VASP, plus a shift by spin–orbit coupling. Its r²SCAN edges, which are given for comparison, are also VASP's, without the coupling. For ZrSSe, the spin–orbit shift is from r²SCAN in VASP. The rise in the vacuum level across ZrSSe is from HSE06 in VASP, without the coupling. For BiITe, the spin–orbit shift is the difference between HSE06's bands with and without the coupling, in our DFT code. That sheet's bands are then interpolated onto a finer k-mesh, with the help of r²SCAN's bands with the coupling, also from our DFT code. The rise in the vacuum level across BiITe is from HSE06 in VASP, plus what the coupling adds to it in our DFT code's HSE06. A slightly strained common cell gives the spacing, the binding and the dipole that joining makes, which is added to the offsets. The stack is relaxed in r²SCAN+rVV10 in VASP, with no dipole correction. Its binding and dipole are from single points in r²SCAN+rVV10 in our DFT code, with a dipole correction and without spin–orbit coupling. The common cell stands for a twisted or incommensurate stack, on which the spacing and binding depend. The sheets' mixing of states and screening of each other are left out, as are excitons, and an alloy is one ordered cell. The check against measurements used only VASP, with spin–orbit shifts from r²SCAN, so the steps in our DFT code are untested against measurement.", "check_against_measurements": {"summary": "No barrier for electrons was scored against a measurement in this family. Five between dichalcogenides of Mo, W or Pt were missed by 0.07 eV on average (Baranowski 2017, Li 2021, Catanzaro 2023, Zhao 2024, Zhang 2025). The one that was found for another sheet, from MoS₂ into BN, is converted from two measurements for holes that disagree (Xing 2020, Huberich 2026), and the calculation is 1.3 eV under their mean. The barrier for holes failed its check, mostly through doubtful measurements that it missed by up to 2.8 eV, as from WSe₂ into SnS₂ (Zribi 2019). It was 0.4 to 0.5 eV too small into BN from three dichalcogenides (Ulstrup 2019, Sushko 2020, Magorrian 2022), and 0.4 too large from MoSe₂ into PbI₂ (Xiao 2020). From WS₂ into GaS it is 0.97 eV, against 0.58 for stoichiometric GaS and 0.92 for a sulphur-poor film (Lu 2021). The least change below is a guess from those misses. No binding energy was checked.", "properties": {"barrier for electrons": {"bar": "unchecked", "least_change_taken_as_resolved": "0.6 eV"}}, "failed": {"barrier for holes": "an error in a change of 1.12 eV, against a bar of 0.35 and 1.07 for predicting no change, mostly through three doubtful measurements among nine"}}, "caution": "Some of these results are doubtful; see the notes after them.", "first": {"name": "ZrSSe", "formula": "ZrSeS", "structure_type": "octahedra, like CdI₂", "edges_against_the_facing_vacuum_eV": {"r2SCAN": {"valence": -6.253, "conduction": -5.174}, "HSE06": {"valence": -6.505, "conduction": -5.016}, "HSE06_with_spin_orbit_shift": {"valence": -6.389, "conduction": -5.012}}, "edges_in_this_cell's_zone": ["Γ", "M"], "gap_eV": 1.376, "least_direct_gap_eV": 1.981, "vacuum_rise_from_far_to_facing_side_eV": 0.084, "before_relaxing": {"symbols": ["S", "Zr", "Se"], "cell": [[3.6751, 0.0, 0.0], [-1.83755, 3.18273, 0.0], [0.0, 0.0, 17.151943]], "positions": [[-0.0, 2.12182, 7.0], [0.0, 0.0, 8.450097], [1.83755, 1.06091, 10.151943]]}, "relaxed": {"symbols": ["S", "Zr", "Se"], "cell": [[3.73564, 0.0, 0.0], [-1.86782, 3.235159, 0.0], [0.0, 0.0, 17.006284]], "positions": [[-0.0, 2.156773, 7.0], [-0.0, 0.0, 8.38677], [1.86782, 1.078386, 10.006284]]}}, "second": {"name": "BiITe", "formula": "BiTeI", "structure_type": "octahedra, like CdI₂", "edges_against_the_facing_vacuum_eV": {"r2SCAN": {"valence": -5.803, "conduction": -3.918}, "HSE06": {"valence": -5.993, "conduction": -3.869}, "HSE06_with_spin_orbit_shift": {"valence": -5.725, "conduction": -4.751}}, "edges_in_this_cell's_zone": ["0.24 Å⁻¹ from Γ", "0.07 Å⁻¹ from Γ"], "gap_eV": 0.974, "least_direct_gap_eV": 1.144, "vacuum_rise_from_far_to_facing_side_eV": -0.572, "before_relaxing": {"symbols": ["I", "Bi", "Te"], "cell": [[4.3043, 0.0, 0.0], [-2.15215, 3.727633, 0.0], [0.0, 0.0, 17.378938]], "positions": [[0.0, 2.485089, 7.0], [0.0, 0.0, 8.698362], [2.15215, 1.242544, 10.378938]]}, "relaxed": {"symbols": ["I", "Bi", "Te"], "cell": [[4.355657, 0.0, 0.0], [-2.177829, 3.77211, 0.0], [0.0, 0.0, 17.788384]], "positions": [[-0.0, 2.51474, 7.0], [-0.0, 0.0, 9.077752], [2.177829, 1.25737, 10.788384]]}}, "alignment": "type II, with electrons in ZrSSe and holes in BiITe, 0.84 eV apart", "barriers_from_first_into_second_eV": {"electron": 0.135, "hole": -0.538}, "stack": {"principal_strains": [[0.0049, 0.0049], [-0.0048, -0.0048]], "spacing_A": 3.531, "rigid_binding_meV_per_A2": 12.72, "rise_of_second_sheet_by_the_dipole_eV": -0.126, "before_relaxing": {"symbols": ["S", "Zr", "Se", "S", "Zr", "Se", "S", "Zr", "Se", "S", "Zr", "Se", "I", "Bi", "Te", "I", "Bi", "Te", "I", "Bi", "Te"], "cell": [[7.507838, 0.0, 0.0], [-3.753919, 6.501979, 0.0], [0.0, 0.0, 24.223668]], "positions": [[0.0, 2.167327, 7.0], [0.0, 0.0, 8.38677], [1.87696, 1.083663, 10.006284], [-1.876959, 5.418316, 7.0], [-1.876959, 3.250989, 8.38677], [0.0, 4.334652, 10.006284], [3.753919, 2.167327, 7.0], [3.753919, 0.0, 8.38677], [5.630879, 1.083663, 10.006284], [1.87696, 5.418316, 7.0], [1.87696, 3.250989, 8.38677], [3.753919, 4.334652, 10.006284], [2.812612, 0.17, 17.223668], [4.063919, 2.337326, 15.145916], [1.561306, 2.337327, 13.435284], [-0.941307, 2.337326, 17.223668], [0.31, 4.504653, 15.145916], [-2.192613, 4.504653, 13.435284], [2.812612, 4.504653, 17.223668], [0.31, 0.17, 15.145916], [5.315225, 0.17, 13.435284]]}, "relaxed": {"symbols": ["S", "Zr", "Se", "S", "Zr", "Se", "S", "Zr", "Se", "S", "Zr", "Se", "I", "Bi", "Te", "I", "Bi", "Te", "I", "Bi", "Te"], "cell": [[7.507838, 0.0, 0.0], [-3.753919, 6.501979, 0.0], [0.0, 0.0, 24.323866]], "positions": [[0.000687, 2.168459, 7.000749], [-0.000281, -8e-05, 8.380449], [1.878046, 1.079603, 9.988789], [-1.876706, 5.417652, 7.0], [-1.876992, 3.251369, 8.377766], [0.000812, 4.334967, 9.997937], [3.753394, 2.16779, 7.00076], [3.75436, 0.00018, 8.37872], [5.632028, 1.087781, 9.983326], [1.876642, 5.417572, 7.000447], [1.876731, 3.250457, 8.376494], [3.750851, 4.334302, 9.992964], [2.811974, 0.171149, 17.323478], [4.063745, 2.338276, 15.244144], [1.559246, 2.3421, 13.521692], [-0.942057, 2.3365, 17.323866], [0.31027, 4.504344, 15.243482], [-2.189255, 4.505793, 13.519352], [2.814009, 4.504195, 17.323654], [0.310093, 0.169523, 15.244204], [5.313755, 0.163903, 13.525096]]}}, "notes_on_the_results": {"warnings": ["One barrier is too near zero for this method to settle the type of alignment."]}, "run_times": ["HSE06 bands of a free sheet in our DFT code, on 12×12 k-points (3 atoms): 35 s on 16 vCPUs (Intel Xeon).", "HSE06 bands of a free sheet with spin–orbit coupling in our DFT code, on 12×12 k-points (3 atoms): 598 s on 16 vCPUs (Intel Xeon).", "r²SCAN bands of a free sheet with spin–orbit coupling in our DFT code, on 24×24 k-points (3 atoms): 79 s on 16 vCPUs (Intel Xeon).", "single point in r²SCAN+rVV10, in our DFT code, 3 runs (9 to 21 atoms): 12 to 47 s each on 8 vCPUs (AMD EPYC, Intel Xeon)."]}